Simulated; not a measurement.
{"fragment": "Ni(CH2CHCH2)Cp", "formula": "NiC8H10", "covered_by": "CH3CH(CH2)CH3*, 2 in the cell, or 2.1 a nm²", "abbreviations": {"CH3CH(CH2)CH3": "isobutyl, C4H9", "Cp": "cyclopentadienyl, C5H5"}, "face": "NiAl(110)", "about": "Part of a network of reactions for the thermal atomic layer deposition of NiAl on itself. The slab was cut from the crystal at rev-vdW-DF2's lattice (a = 2.881 Å), and is 6.2 Å thick, with its lowest 50% of atoms held and Al and Ni outermost. In rev-vdW-DF2 it had the lowest surface energy of 8 endings of 5 low-index faces that aren't polar, each in its smallest cell, at chemical potentials midway between those of the film's equilibria with its two neighbouring solids. In rev-vdW-DF2's tests of this slab with Cl, CO and an adatom, a finer k-mesh than the energies' moved an energy of adsorption by up to 0.02 eV (1.2%), a wider cell (where the site was the same) by 0.01 eV (1.1%), and more held layers by 0.04 eV (2.9%), where the percentages are of those energies' mean size.", "method": "Plane-wave PAW DFT in our DFT code. rev-vdW-DF2 made the structures and vibrations, from starts that learned potentials proposed, and r²SCAN+rVV10, optB88-vdW and RPBE are single points on those structures. optB88-vdW is close kin to rev-vdW-DF2, so their agreement shows little. RPBE has no dispersion, so it binds large fragments too weakly, to the slab and to each other. A star marks what is adsorbed. Energies are electronic, with no zero-point energy unless they say so. PET-MAD ran with D3 dispersion. The slab is Al32Ni32, with its lowest 32 atoms held, in a cell of 0.94 nm² by 27.5 Å, with a dipole correction. Its k-mesh is 2×2 shifted for structures and 3×3 for energies, which are extrapolated from a Gaussian smearing of 0.2 eV. Each energy had a search for lower electronic states. rev-vdW-DF2's also tested for a magnet, and the other methods have spin only where it found one. In a bond or a structure the slab's atoms are marked (s) and the layer's (l), and z is from the slab's highest atom under the layer alone. Atoms count as bonded within 1.22 times the sum of their covalent radii plus 0.1 Å, and hollows of different stacking aren't told apart. Wavenumbers are with the slab held still, so by the reduced mass the stretch of a bond to one of its atoms is too low, by up to about half where that atom is much the lighter. The layer is held still too, so the stretch of a heavy atom's bond to one of its light atoms can be several times too low. The layer's copies are spectators, and whatever the equation names is added to them. Every structure has that same count, which stay whole on the slab but are arranged anew, and its energy is taken against the layer alone, as its own search arranged it, which needn't be the lowest way. What is added can squeeze the spectators into the rest of a small cell, which can cost more than on a wide face at this coverage. Only a metal atom that is added, bare or in a complex, may bond to spectators, and not if one of its ligands is their like. Any other bond to one counts as another species, and so as another step. Whether such a layer would form, or last at a process's temperature, isn't tested here.", "the_layer_alone_in_rev-vdW-DF2": {"copies_by_their_bonds": {"C to 1 Al": 2}}, "known_errors": ["Against 9 binding energies of H, O and small molecules on Ru, Rh and Ir, derived from measurements, the mean absolute error was 0.33 eV (29% of the mean size) in rev-vdW-DF2, 0.49 (43%) in r²SCAN+rVV10, 0.33 (29%) in optB88-vdW and 0.29 (25%) in RPBE. In rev-vdW-DF2, all of them were too strong. RPBE's error is mostly that of NH₃ and two alkanes, which it binds too weakly or not at all. In rev-vdW-DF2, 7 differences between them of over 0.2 eV (0.61 on average) were 25% off, and 100% had the right sign. So rev-vdW-DF2 missed our pass mark (0.2 eV and 25%, with differences under 50% off and 85% right in sign). Trends between faces are barely tested. No measured case had a halogen, a precursor or a large ligand, or was on Mo or a compound.", "In all 26 whole reactions that were checked against tabulated enthalpies (of metal halides, carbonyls and RuO₄), all four methods put the way from the gaseous precursor to the film too far uphill, by a mean 1.6 to 1.9 eV a molecule (47% to 57% of the mean size). Their spread doesn't show this error, and how it's shared among the steps is unknown.", "That check is of clean faces. Among spectators only two values were checked, water's binding among O on Ru and CO's barrier to burning among O on Rh (with 0.44 of a layer, against the measured 0.5), and the mean absolute error was 0.18 eV (20% of the mean size) in rev-vdW-DF2, 0.33 (37%) in r²SCAN+rVV10, 0.18 (21%) in optB88-vdW and 0.27 (30%) in RPBE. These are too few for a pass.", "A lower arrangement may exist. A fragment that is no step's reactant has seldom had such a start.", "Of 161 random states and tops on covered faces, a search twice as long from another seed found one lower by over 0.1 eV for 29 (18%), by 1.12 eV at most, and only a higher one for 25. It found one for 1 of the 2 that had none.", "In 14 random cases with no spin in the narrower cells, VASP's r²SCAN+rVV10 gave the saddles' heights over their two ends within 0.008 eV of this program's on average (1.0% of their mean size), and 0.04 eV at worst."], "search": "The learned potential PET-MAD relaxed 56 starts, and then 48 changes to the lowest. The starts brought the free molecule down onto the layer or into a hole in it, or took its poses from the clean face, so a lower form may lie behind a barrier. Another learned potential relaxed the lowest again. DFT relaxed 4 of the proposed structures.", "reaction": "Ni(CH2CHCH2)Cp(g) → Ni(CH2CHCH2)(Cp)*", "its_energy_eV": {"covered": {"rev-vdW-DF2": -0.71, "r²SCAN+rVV10": -0.84, "optB88-vdW": -0.89, "RPBE": 0.66, "range": "1.55 eV, 200% of their mean size (0.18 eV without RPBE)", "signs": "differ, but only by RPBE's"}, "clean": {"rev-vdW-DF2": -0.6, "r²SCAN+rVV10": -0.67, "optB88-vdW": -0.69, "RPBE": 0.18}}, "rise_from_the_clean_face_eV": {"rev-vdW-DF2": -0.11, "r²SCAN+rVV10": -0.17, "optB88-vdW": -0.19, "RPBE": 0.48, "range": "0.67 eV, 282% of their mean size (0.08 eV without RPBE)", "signs": "differ, but only by RPBE's"}, "in_rev-vdW-DF2": {"bonded": "it lies clear of the slab", "bonded_on_the_clean_face": "no bond to the slab", "bonds_to_the_slab_Å": "none, and the nearest contact is 2.83 Å", "own_bonds_Å": {"Ni1–C2": 2.0, "Ni1–C5": 1.92, "C2–C5": 1.42, "Ni1–C7": 1.99, "C5–C7": 1.42, "Ni1–C10": 2.12, "Ni1–C12": 2.15, "C10–C12": 1.42, "Ni1–C14": 2.07, "C12–C14": 1.43, "Ni1–C16": 2.1, "C14–C16": 1.44, "Ni1–C18": 2.08, "C10–C18": 1.45, "C16–C18": 1.42}, "bader_charge_e": -0.03, "bader_charges_e": {"Ni1": 0.56, "C2": -0.12, "C5": -0.09, "C7": -0.14, "C10": -0.12, "C12": -0.1, "C14": -0.13, "C16": -0.11, "C18": -0.12}, "work_function_eV": {"the_layer_alone": 4.45, "with_it": 4.11}, "wavenumbers_cm-1": "40 41 44 56 63 74 85 137 149 281 301 336 374 421 462 570 576 588 708 742 760 774 814 820 823 867 876 891 895 899 924 977 1003 1004 1037 1040 1106 1164 1200 1239 1325 1335 1363 1390 1422 1444 1458 2978 2984 3013 3066 3093 3102 3117 3129 3132 3151", "to_the_nearest_spectators_Å": ["H13–H(l) 2.33", "H13–H(l) 2.49"], "structure_Å": "Ni1 0.00 0.00 4.13; C2 0.43 -1.89 4.60; H3 1.10 -1.85 5.46; H4 -0.39 -2.60 4.68; C5 0.90 -1.49 3.32; H6 0.45 -1.87 2.39; C7 1.78 -0.37 3.31; H8 2.01 0.11 2.35; H9 2.53 -0.25 4.10; C10 -0.96 1.72 3.34; H11 -0.79 2.17 2.36; C12 -1.95 0.76 3.65; H13 -2.65 0.30 2.95; C14 -1.81 0.43 5.04; H15 -2.40 -0.30 5.59; C16 -0.78 1.27 5.61; H17 -0.46 1.28 6.65; C18 -0.23 2.03 4.55; H19 0.58 2.74 4.62; H(l) -3.63 2.22 2.06; H(l) -3.33 -1.90 3.89"}, "run_times": ["a search for a fragment's layers with the learned potential PET-MAD (168 atoms): 4,151 s on 16 vCPUs (AMD EPYC).", "anneals by molecular dynamics, and relaxations with a learned potential, and not DFT (90 atoms): 114 s on one shared H100.", "relaxations with a learned potential, and not DFT, 2 runs (90 to 109 atoms): 2 s each on one shared H100.", "rev-vdW-DF2 relaxation of a slab in our DFT code, 9 runs (90 to 109 atoms): 91 to 602 s each on 16 vCPUs (AMD EPYC, Intel Xeon).", "rev-vdW-DF2 single point on a slab in our DFT code, with a search for lower electronic states, 4 runs (90 to 109 atoms): 24 to 239 s each on 16 vCPUs (AMD EPYC).", "a search for a fragment's poses with the learned potential PET-MAD (83 atoms): 592 s on 16 vCPUs (AMD EPYC).", "a search for a fragment's poses among spectators with the learned potential PET-MAD (109 atoms): 585 s on 16 vCPUs (AMD EPYC).", "r²SCAN+rVV10 single point on a slab in our DFT code, with a search for lower electronic states, 2 runs (90 to 109 atoms): 182 to 375 s each on 16 vCPUs (AMD EPYC, Intel Xeon).", "optB88-vdW single point on a slab in our DFT code, with a search for lower electronic states, 2 runs (90 to 109 atoms): 33 to 86 s each on 16 vCPUs (AMD EPYC, Intel Xeon).", "RPBE single point on a slab in our DFT code, with a search for lower electronic states, 2 runs (90 to 109 atoms): 87 to 149 s each on 16 vCPUs (Intel Xeon).", "rev-vdW-DF2 force constants of an adsorbate by finite differences in our DFT code, 4 runs (109 atoms): 380 to 1,265 s each on 16 vCPUs (AMD EPYC, Intel Xeon)."]}